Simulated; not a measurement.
{"material": "amorphous Ti₇₀Al₃₀ oxide", "family": "amorphous high-κ oxides", "design": {"base": "Ti", "second": "Al", "second_percent": 30, "third": null, "third_percent": 0, "fourth": null, "fourth_percent": 0, "nitrogen": 0}, "nominal_atomic_percent": {"Al": 10.53, "O": 64.91, "Ti": 24.56}, "method": "One cell of this glass, which learned potentials quenched from the melt and DFT then relaxed. One cell's values scatter about the glass's. Springs kept the hot anions from pairing. So fast a quench leaves more disorder than a real glass has, and the composition may really crystallise or unmix. VASP then calculated the cells in r²SCAN+rVV10 at one k-point, without spin. A cell counts as relaxed if no force is over 0.15 eV/Å. A learned potential proposes how the ions follow a strain or a field, and directions in which it slides are pinned. That can leave one cell's modulus a fifth too high. The moduli are Voigt's averages, an upper bound. Neighbours are counted within 1.32 times the cation's usual distance to its three nearest anions, and their means are over the cations. The mean bond length averages each kind of bond's median. The formation energy is from the elements' crystals and molecules, whose runs had their own cutoff and k-meshes, with no correction. The electrons' responses are plain r²SCAN's. The spectrum is of independent electrons on a finer mesh, with the empty bands raised by HSE06's shift. Tauc's line is fitted where α is 30,000 to 200,000 per cm, and no gap is given where it ends well below the cells' lowest transitions. The index is at 633 nm, from ε∞ in a finite field, with that spectrum's dispersion.", "check_against_measurements": {"summary": "Against measurements on dense films and bulk glasses of oxides and oxynitrides, this method's mean error, and its root-mean-square error in a change, were: density 1% low and 5% (45 cases); Young's modulus 18% low and 21% (29 cases); index 1% high and 3% (34 cases); dielectric constant κ 3% low and 37% (76 cases); Tauc gap 13% low and 23% (31 cases, and 1 with no value). Over amorphous materials of all sorts, they were 1% high and 2% for 50 bond lengths, and 1% high and 13% for 53 coordination numbers. No formation energy or thermal conductivity was compared.", "properties": {"density": {"bar": "met", "least_change_taken_as_resolved": "12%"}, "Young's modulus": {"bar": "missed, with an error in a change of 21% (23% among films), against a bar of 11% and 64% for predicting no change", "least_change_taken_as_resolved": "26%"}, "refractive index": {"bar": "missed, with an error in a change of 4.1% among films, against a bar of 3.5% and 19% for predicting no change", "least_change_taken_as_resolved": "7%"}, "dielectric constant κ": {"bar": "missed, with an error in a change of 37% (45% among films), against a bar of 15% and 90% for predicting no change", "least_change_taken_as_resolved": "57%"}, "Tauc gap": {"bar": "missed, with an error in a change of 23%, against a bar of 9% and 39% for predicting no change", "least_change_taken_as_resolved": "26%"}, "mean bond length": {"bar": "missed, with an error in a change of 2.7% among films, against a bar of 2% and 22% for predicting no change", "least_change_taken_as_resolved": "4%"}, "mean coordination number": {"bar": "missed, with an error in a change of 13% (15% among films), against a bar of 10% and 69% for predicting no change", "least_change_taken_as_resolved": "17%"}}}, "atoms_in_the_cell": {"Al": 10, "O": 65, "Ti": 25}, "density_g_per_cm3": 3.836, "youngs_modulus_gpa": 153.728, "mean_coordination": 5.343, "mean_bond_length_angstrom": 1.91, "formation_energy_ev_per_atom": -3.267, "bulk_modulus_gpa": 118.684, "shear_modulus_gpa": 59.858, "failures": [], "structure_from_the_learned_potential": {"cubic_cell_side_angstrom": 10.278, "positions_angstrom": {"Al": [[8.012, 0.451, 1.479], [1.016, 9.157, 6.849], [9.534, 7.538, 5.46], [10.216, 4.757, 4.468], [1.658, 9.034, 0.374], [1.015, 3.828, 1.221], [3.254, 6.284, 0.368], [2.191, 6.22, 6.817], [6.011, 0.141, 7.471], [6.022, 2.288, 2.196]], "O": [[4.095, 1.9, 9.583], [1.135, 8.664, 2.064], [7.156, 10.08, 5.989], [2.339, 3.534, 2.414], [9.117, 0.098, 2.898], [1.451, 5.552, 3.866], [1.95, 2.438, 7.441], [8.109, 7.524, 6.684], [4.358, 3.729, 7.507], [4.909, 9.89, 9.1], [9.934, 3.876, 2.939], [7.504, 0.409, 8.523], [6.95, 3.316, 9.377], [3.242, 6.923, 2.094], [3.233, 5.394, 5.623], [2.747, 7.87, 9.859], [4.279, 1.926, 1.903], [1.194, 1.686, 3.874], [2.872, 0.03, 1.202], [6.077, 1.963, 3.945], [10.138, 8.139, 0.156], [5.848, 4.177, 5.437], [0.669, 3.533, 5.616], [7.986, 8.371, 4.28], [7.315, 8.066, 9.361], [6.428, 5.496, 7.99], [9.765, 2.087, 8.437], [5.281, 9.023, 4.394], [5.11, 8.927, 1.361], [7.725, 4.891, 3.424], [7.322, 5.765, 0.484], [9.267, 5.735, 5.551], [9.253, 6.458, 1.799], [0.703, 1.863, 1.498], [3.934, 4.619, 10.07], [3.349, 0.417, 3.856], [10.271, 7.585, 3.813], [8.726, 3.897, 7.271], [2.825, 8.9, 7.286], [1.847, 0.217, 5.936], [1.485, 5.63, 0.62], [7.843, 8.878, 1.429], [3.465, 2.82, 4.935], [8.969, 1.75, 4.814], [9.191, 0.457, 0.161], [1.531, 3.131, 9.853], [5.997, 6.938, 2.679], [1.45, 0.097, 9.494], [4.558, 4.8, 3.222], [6.538, 2.041, 6.946], [5.494, 8.625, 7.126], [0.958, 7.401, 6.357], [9.3, 6.099, 8.703], [6.229, 3.888, 1.443], [9.623, 4.268, 0.498], [3.747, 6.498, 7.73], [6.341, 0.891, 1.104], [1.386, 5.042, 7.867], [5.819, 6.556, 5.396], [8.107, 2.323, 2.044], [9.992, 9.245, 8.063], [9.908, 9.38, 5.623], [3.005, 8.103, 4.338], [4.592, 0.724, 6.335], [5.051, 6.723, 10.175]], "Ti": [[6.645, 8.244, 5.611], [8.561, 10.201, 4.83], [8.703, 9.322, 9.204], [10.046, 6.183, 0.114], [3.027, 4.41, 3.96], [5.381, 2.37, 5.495], [4.636, 8.094, 2.882], [0.472, 1.457, 9.909], [1.94, 1.984, 5.618], [6.112, 5.44, 3.93], [9.745, 1.971, 3.217], [4.595, 0.431, 0.464], [8.167, 4.308, 1.734], [9.488, 8.241, 2.193], [3.669, 9.75, 5.301], [6.562, 7.572, 0.62], [0.4, 3.602, 7.519], [2.603, 1.47, 2.447], [8.204, 5.763, 7.363], [7.844, 2.385, 8.165], [4.925, 5.259, 6.781], [3.212, 3.214, 8.925], [4.047, 8.276, 8.378], [1.793, 7.348, 3.294], [5.92, 4.767, 9.999]]}}, "structure_relaxed_by_dft": {"cubic_cell_side_angstrom": 10.276, "positions_angstrom": {"Al": [[8.019, 0.457, 1.467], [1.003, 9.149, 6.864], [9.529, 7.536, 5.458], [10.213, 4.759, 4.442], [1.666, 9.039, 0.382], [1.016, 3.821, 1.241], [3.257, 6.276, 0.373], [2.183, 6.223, 6.825], [6.004, 0.135, 7.484], [6.041, 2.278, 2.2]], "O": [[4.124, 1.883, 9.576], [1.147, 8.685, 2.078], [7.151, 10.071, 5.998], [2.333, 3.51, 2.44], [9.105, 0.099, 2.893], [1.44, 5.56, 3.84], [1.944, 2.462, 7.432], [8.091, 7.513, 6.661], [4.357, 3.712, 7.491], [4.91, 9.874, 9.098], [9.942, 3.879, 2.914], [7.5, 0.41, 8.531], [6.958, 3.321, 9.373], [3.25, 6.935, 2.099], [3.215, 5.39, 5.628], [2.75, 7.868, 9.863], [4.295, 1.906, 1.925], [1.178, 1.677, 3.889], [2.883, 0.027, 1.23], [6.093, 1.946, 3.948], [10.159, 8.139, 0.163], [5.844, 4.179, 5.431], [0.693, 3.545, 5.577], [7.968, 8.382, 4.264], [7.288, 8.068, 9.332], [6.412, 5.5, 7.992], [9.784, 2.109, 8.417], [5.267, 9.039, 4.386], [5.127, 8.921, 1.354], [7.729, 4.895, 3.414], [7.312, 5.764, 0.492], [9.278, 5.732, 5.542], [9.26, 6.452, 1.774], [0.697, 1.852, 1.511], [3.935, 4.619, 10.052], [3.32, 0.435, 3.922], [10.259, 7.593, 3.806], [8.712, 3.902, 7.256], [2.826, 8.887, 7.277], [1.834, 0.214, 5.975], [1.501, 5.616, 0.635], [7.857, 8.878, 1.388], [3.481, 2.821, 4.919], [8.967, 1.751, 4.82], [9.202, 0.47, 0.155], [1.578, 3.106, 9.897], [6.0, 6.94, 2.684], [1.469, 0.102, 9.496], [4.548, 4.814, 3.211], [6.546, 2.05, 6.949], [5.461, 8.633, 7.098], [0.944, 7.399, 6.366], [9.264, 6.118, 8.711], [6.23, 3.879, 1.442], [9.628, 4.26, 0.481], [3.741, 6.491, 7.734], [6.35, 0.888, 1.097], [1.356, 5.053, 7.87], [5.796, 6.557, 5.39], [8.107, 2.325, 2.041], [9.977, 9.237, 8.075], [9.895, 9.38, 5.626], [2.992, 8.1, 4.37], [4.59, 0.732, 6.354], [5.048, 6.721, 10.174]], "Ti": [[6.631, 8.246, 5.584], [8.553, 10.207, 4.832], [8.684, 9.318, 9.217], [10.067, 6.177, 0.093], [3.018, 4.418, 3.971], [5.388, 2.364, 5.5], [4.643, 8.098, 2.876], [0.483, 1.464, 9.901], [1.962, 1.963, 5.599], [6.104, 5.429, 3.925], [9.736, 1.965, 3.204], [4.597, 0.432, 0.479], [8.172, 4.329, 1.717], [9.503, 8.235, 2.178], [3.662, 9.721, 5.357], [6.562, 7.571, 0.608], [0.387, 3.614, 7.457], [2.609, 1.465, 2.483], [8.184, 5.765, 7.351], [7.852, 2.383, 8.169], [4.924, 5.257, 6.782], [3.213, 3.185, 8.91], [4.056, 8.265, 8.387], [1.795, 7.356, 3.3], [5.907, 4.757, 10.009]]}}, "run_times": ["melt and quench on the learned potential PET-MAD-S 1.6 (with VASP's single points, to correct its pressure), 6 runs (97 to 102 atoms): 3,220 to 7,972 s each on 4 vCPUs (AMD EPYC, Intel Xeon).", "r²SCAN+rVV10 relaxation in VASP, 6 runs (97 to 102 atoms): 790 to 5,693 s each on 16 vCPUs (AMD EPYC, Intel Xeon).", "r²SCAN response to a field in VASP, 4 runs (97 atoms): 751 to 1,903 s each on 16 vCPUs (AMD EPYC, Intel Xeon).", "r²SCAN+rVV10 force constants in VASP, 4 runs (97 atoms): 517 to 1,872 s each on 16 vCPUs (Intel Xeon).", "r²SCAN+rVV10 elastic constants in VASP, 6 runs (97 to 102 atoms): 797 to 3,746 s each on 16 vCPUs (AMD EPYC, Intel Xeon).", "HSE06 levels in VASP, 4 runs (97 atoms): 128 to 283 s each on 16 vCPUs (AMD EPYC, Intel Xeon).", "r²SCAN optical spectrum in VASP, 4 runs (97 atoms): 378 to 709 s each on 16 vCPUs (AMD EPYC, Intel Xeon).", "r²SCAN response to a field in VASP (again, by damped steps, as the Born charges had missed their sum rule) (97 atoms): 2,454 s on 16 vCPUs (AMD EPYC)."]}